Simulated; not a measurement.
{"material": "amorphous Ti₆₁Hf₃₉ oxide", "nominal_atomic_percent": {"Hf": 13.0, "O": 66.67, "Ti": 20.33}, "how_its_cells_were_made": "The learned potential PET-MAD-S 1.6 cooled 6 melts of about 100 atoms (starting temperature 3800 to 4100 K) at 83 to 91 K/ps, with its pressure corrected to DFT's, to 45% of their starting temperature, and then to 300 K in a few ps. VASP, in r²SCAN+rVV10 without spin, then relaxed each glass's atoms and volume at 0 K. Springs kept the hot anions from pairing. So fast a quench leaves more disorder than a real glass has, and the composition may really crystallise or unmix.", "cells": 6, "density": {"method": "The volume that VASP's r²SCAN+rVV10 gave after the learned potential's quench.", "known_error": "It was 4% from the measured density (root mean square) in 45 oxide glasses and dense films.", "g_per_cm3": 6.25}, "thermal_conductivity": {"method": "Calculated by the harmonic theory of Allen and Feldman, in r²SCAN+rVV10 without spin, by our plane-wave PAW DFT code. That relaxed each cell's atoms again at its volume, to 0.003 eV/Å, and found its force constants by perturbation theory, at 500 eV and Γ. They were interpolated to 4×4×4 wavevectors, with the long-ranged forces of the Born charges. A mode's diffusivity sums its couplings to the others by the heat flux, and we gave that sum's delta function a Gaussian's standard deviation of 1.2 meV, which is four spacings of the lower half of the modes. The modes have Bose–Einstein statistics, and the structure is frozen at every temperature. Anharmonicity, the long free paths of sound waves, any electrons' heat and a film's interfaces are left out.", "known_error": "It usually reads low, and it failed its check on films. For about 55 bulk oxide glasses at room temperature, it gave a median 0.8 of the measured value, and 0.65 to 1.1 for eight in ten. About a quarter of those were measured as diffusivities, which we multiplied by our own heat capacities. For 19 oxide and nitride films the median was 0.8 too, but that range was 0.5 to 1.6, and it predicted the changes between one laboratory's films no better than assuming none. In–Zn and In–Ga–Zn oxides read 0.45 to 0.75, and no oxide of Hf or Zr could be checked. Other temperatures are nearly unchecked, and the cold values can be much lower still, as Si₃N₄'s was at 100 K.", "numerical_tests": "In tests on three to fourteen oxide cells each, other k-points, a higher cutoff or HSE06 moved the value at 300 K by under 2%. Twice the atoms moved Al₂O₃'s by 2%, and SiO₂'s by −1 ± 8%. VASP's force constants, with our own sum, agreed within 3% in two cells.", "cautions": ["Some of these results are doubtful; see the notes after them."], "at_300_k_w_per_m_k": 0.967, "its_standard_error_over_the_cells": 0.02, "by_cell_at_300_k_w_per_m_k": {"1": 0.954, "2": 1.03, "3": 0.952, "4": 0.994, "5": 0.902, "6": 0.971}, "thermal_diffusivity_at_300_k_mm2_per_s": 0.367, "by_temperature_w_per_m_k": {"100 K": 0.419, "150 K": 0.619, "200 K": 0.772, "250 K": 0.885, "300 K": 0.967, "400 K": 1.07, "500 K": 1.13, "600 K": 1.17}, "notes_on_the_results": {"cautions": ["In cells 2 and 6, some interpolated modes away from Γ are imaginary, and are left out.", "In cell 6, halving or doubling the Gaussian changes the value at 100 K by 13%."]}}, "minimum_thermal_conductivity": {"method": "Cahill and Pohl's formula, for comparison, with the speeds of sound from Voigt's averages of VASP's r²SCAN+rVV10 elastic constants. For those a learned potential proposed how the ions follow a strain.", "known_error": "For about 75 oxides and nitrides, the value at 300 K was a median 1.0 times the measured one, and 0.7 to 1.6 for eight in ten. Such cells' Young's moduli average about a fifth under the measured ones, so the speeds are probably a tenth low.", "longitudinal_and_transverse_speeds_km_per_s": [5.48, 2.88], "at_300_k_w_per_m_k": 1.1, "at_high_temperature_w_per_m_k": 1.2}, "thermodynamics": {"method": "Our harmonic sums over the same r²SCAN+rVV10 modes of our DFT code, at constant volume.", "known_error": "They weren't checked against measurements. They leave out anharmonicity, expansion, the glass transition and the configurational entropy.", "heat_capacity_j_per_g_k": {"100 K": 0.159, "150 K": 0.25, "200 K": 0.324, "250 K": 0.38, "300 K": 0.421, "400 K": 0.474, "500 K": 0.504, "600 K": 0.523}, "vibrational_entropy_at_300_k_j_per_k_and_mole_of_atoms": 18.2, "zero_point_energy_mev_per_atom": 72.4}, "vibrations": {"method": "Our sums over the same harmonic r²SCAN+rVV10 modes and Allen–Feldman diffusivities of our DFT code, with the cells pooled. A participation ratio is 1 where all atoms share a mode's energy equally.", "known_error": "They weren't checked against measurements. In four cells of various glasses, VASP's wavenumbers agreed within about 5 cm⁻¹ (root mean square). So small a cell describes the lowest band poorly, and overstates a localised mode's participation ratio.", "columns": ["per cent of the modes", "their mean diffusivity in mm²/s", "per cent of the conductivity at 300 K", "their mean participation ratio at Γ", "per cent of the infrared intensity at Γ, by the Born charges of every cell"], "by_wavenumber_per_cm": {"0 to 50": [1.2, 1.041, 4.8, 0.15, 0.1], "50 to 100": [6.0, 0.499, 11.0, 0.19, 0.7], "100 to 150": [8.0, 0.384, 11.1, 0.26, 1.6], "150 to 200": [7.6, 0.369, 9.7, 0.39, 3.4], "200 to 250": [8.3, 0.371, 10.3, 0.42, 6.4], "250 to 300": [8.2, 0.355, 9.3, 0.43, 8.0], "300 to 350": [8.0, 0.35, 8.4, 0.44, 11.6], "350 to 400": [7.7, 0.352, 7.7, 0.43, 11.5], "400 to 450": [7.8, 0.338, 6.9, 0.41, 12.1], "450 to 500": [7.2, 0.309, 5.4, 0.37, 8.8], "500 to 550": [6.7, 0.287, 4.3, 0.36, 9.7], "550 to 600": [5.3, 0.296, 3.2, 0.32, 6.7], "600 to 650": [4.4, 0.294, 2.4, 0.3, 5.9], "650 to 700": [3.0, 0.291, 1.4, 0.31, 4.0], "700 to 750": [3.0, 0.336, 1.5, 0.3, 2.8], "750 to 800": [3.1, 0.318, 1.3, 0.25, 2.3], "800 to 850": [2.4, 0.266, 0.7, 0.17, 2.0], "850 to 900": [1.5, 0.234, 0.3, 0.11, 1.5], "900 to 950": [0.6, 0.115, 0.1, 0.06, 0.6], "950 to 1000": [0.1, 0.245, 0.0, 0.04, 0.3]}}, "dielectric_response": {"method": "Perturbation theory in r²SCAN+rVV10 by our DFT code, on a shifted 2×2×2 mesh, with the ions' part from the harmonic modes at Γ. One soft mode can dominate that part in a cell, so these are medians over every cell.", "known_error": "These weren't themselves checked against measurements. In 356 oxide cells both constants were a median 2% above those of a method in VASP, whose static constant erred by about 25% against measured oxides. That one was 1.6 to 1.8 times too high for five of nine films with much La or Zr, and only 0.4 to 0.6 of the four highest measured constants, those of Nb₂O₅, SrTa₂O₆, LaLuO₃ and a bismuth borate.", "electronic_dielectric_constant": 5.1, "static_dielectric_constant": 26.1, "mean_born_charges_e": {"Hf": 5.35, "O": -2.58, "Ti": 5.02}}, "run_times": ["r²SCAN+rVV10 relaxation, perturbation theory with a field and Allen–Feldman sums in our DFT code, 6 runs (99 to 102 atoms): 614 to 771 s each on 16 vCPUs (AMD EPYC)."]}